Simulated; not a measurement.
{"formula": "MnPt2Cu6", "space_group": "C2/m", "property": "orbital make-up of the electronic states", "method": {"name": "r²SCAN, with Löwdin's projections of the states", "program": "our DFT code", "known_error": "In our tests on 61 crystals, our DFT code and VASP agreed within 0.05 eV on a centre and 1 point on a share nine times in ten, but another choice of orbitals often changes a share by 10 to 60% of itself, and typically moves a centre by 0.1 eV, or by 0.3 for an early metal's d and 0.7 for a metal's p."}, "notes": ["Our DFT code projects the states on free atoms' orbitals, made orthogonal by Löwdin's method, and our own script averages over energy, so counts and shares are approximate.", "A shell's centre is the mean energy of the middle 80% of its filled states, over all its element's atoms, and its marks are the means around their 10% and 90% points. Its count includes its share of the bonds, so a formally empty shell has one too.", "Energies are from the Fermi level, and states are counted down to −12 eV. A shell may have gaps between its marks, so its centre is a mean and needn't be a level. Weight in a distant band can pull a mark far out, and the centre too.", "Densities of states are of both spins, and are converged to about 5%, except beside narrow peaks and in dips. Those at the Fermi level are averaged over about 0.1 eV, so beside a steep edge they take in its tail.", "These states are calculated without spin–orbit coupling, which would split Pt 5d.", "The remaining notes are on the crystal's structure and ground state.", "r²SCAN can give a metal moments that are too large, or that the real one lacks, and can choose the wrong order."], "caution": "Some of these results are doubtful; see the notes after them.", "values": {"filled_shells": {"Mn 3d": {"electrons_per_atom": 5.5, "centre_eV": -3.11, "lower_mark_eV": -5.3, "upper_mark_eV": -1.2}, "Pt 5d": {"electrons_per_atom": 9.2, "centre_eV": -3.49, "lower_mark_eV": -5.6, "upper_mark_eV": -1.2}, "Cu 3d": {"electrons_per_atom": 9.8, "centre_eV": -2.85, "lower_mark_eV": -4.5, "upper_mark_eV": -1.6}}, "states_at_the_fermi_level_per_eV_per_atom": 0.32, "mean_states_per_eV_per_atom_in_ranges_from_the_fermi_level": {"−1.5 to 0 eV": 0.78, "−0.3 to 0 eV": 0.3, "0 to 0.3 eV": 0.29, "0 to 1.5 eV": 0.32}, "shares_at_the_fermi_level_percent": {"Cu 3d": 22, "Pt 5d": 19, "Mn 3d": 9, "the rest": 49}, "states_at_the_fermi_level_per_eV_per_atom_of_its_element": {"Mn 3d": 0.26, "Pt 5d": 0.28, "Cu 3d": 0.11}}, "structure": {"cell": {"a": 11.077, "b": 3.67, "c": 5.919, "beta": 108.1}, "sites": [["Mn", "2a", 0, 0, 0], ["Pt", "4i", 0.4441, 0, 0.6726], ["Cu", "4i", 0.1172, 0, 0.6713], ["Cu", "4i", 0.2259, 0, 0.3324], ["Cu", "4i", 0.3266, 0, 0.9992]], "relaxed_in": "r²SCAN", "starting_structure": "a calculated one from the Alexandria database"}, "ground_state": {"method": "r²SCAN", "program": "our DFT code", "energy_above_hull_meV_per_atom": 47, "magnetic_order": "antiferromagnetic"}, "notes_on_the_results": {"notes": ["Within 1.5 eV of the Fermi level the density of states, per eV and atom and averaged over about 0.1 eV, is highest (1.92) at the lower end of that range. Within 1.5 eV of the Fermi level it is lowest (0.27) at +1.45 eV.", "The rest of the states lies in shells that aren't named, such as most elements' outer s, or in no orbital, as between the atoms. At the Fermi level it is so large that the named shells are a poor description. Most metals' empty p shells aren't projected on, so their neighbours' counts and shares take in part of that weight."]}, "run_times": {"this_property": ["Our DFT code, r²SCAN single point with density of states (18 atoms, 10×10×10 k-mesh, 19×19×19 k-mesh for the density of states, spin-polarised): 16 min on 16 vCPUs (AMD EPYC)."]}}